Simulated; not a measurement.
{"formula": "C6H3CsN2O6", "space_group": "P-1", "property": "Bader charges", "method": {"name": "r²SCAN+rVV10, with Bader's analysis of the density", "program": "our DFT code", "known_error": "In our tests on over 100 crystals, our DFT code's and VASP's mean charges of an element differed by 0.01 e in the median, and by about 0.3 e at most, in perchlorates, where our DFT code's match a calculation with all the electrons."}, "notes": ["Sites are numbered by element in the order of the structure's list, and are given only where an element's atoms differ by 0.05 e or more.", "A Bader charge is not an oxidation state: in a salt it's usually smaller, and in an alloy it also counts how the atoms share the space.", "Our own script averages the atoms' charges, and gives any maximum of the density on a bond between two like atoms of a non-metal or metalloid to those atoms.", "The remaining notes are on the crystal's structure and ground state.", "The gap in r²SCAN+rVV10 is typically 20 to 30% too narrow, by our tests."], "caution": "The crystal's structure or ground state is in some doubt; see the notes after the results.", "structure": {"cell": {"a": 6.763, "b": 7.523, "c": 9.287, "alpha": 92, "beta": 112.87, "gamma": 106.3}, "sites": [["Cs", "2i", 0.2164, 0.1225, 0.4013], ["C", "2i", 0.2116, 0.3797, 0.7914], ["C", "2i", 0.2149, 0.3481, 0.9434], ["C", "2i", 0.2427, 0.5756, 0.7654], ["C", "2i", 0.2527, 0.4861, 0.0599], ["C", "2i", 0.2708, 0.7133, 0.88], ["C", "2i", 0.2783, 0.6741, 0.0265], ["O", "2i", 0.1864, 0.2478, 0.6937], ["O", "2i", 0.2623, 0.4429, 0.2003], ["O", "2i", 0.2646, 0.8011, 0.6063], ["O", "2i", 0.2621, 0.5274, 0.525], ["O", "2i", 0.3039, 0.9762, 0.1009], ["O", "2i", 0.3341, 0.7899, 0.2756], ["N", "2i", 0.2554, 0.6367, 0.6243], ["N", "2i", 0.308, 0.8206, 0.1378], ["H", "2i", 0.1955, 0.2062, 0.9685], ["H", "2i", 0.2925, 0.5614, 0.2674], ["H", "2i", 0.2961, 0.8563, 0.8583]], "relaxed_in": "r²SCAN+rVV10", "starting_structure": "a measured one from the Crystallography Open Database"}, "values": {"mean_charges_e": {"Cs": 0.93, "C": 0.38, "O": -0.77, "N": 0.26, "H": 0.3}, "charges_of_unlike_sites_e": {"C1": 0.99, "C2": -0.01, "C3": 0.29, "C4": 0.59, "C5": 0.04, "C6": 0.36, "O1": -1.23, "O2": -1.21, "O3": -0.54, "O4": -0.52, "O5": -0.53, "O6": -0.57, "N1": 0.3, "N2": 0.22, "H1": 0.1, "H2": 0.65, "H3": 0.15}, "mean_basin_volumes_Å3": {"Cs": 34.2, "C": 8.5, "O": 15.5, "N": 7.2, "H": 4.4}}, "ground_state": {"method": "r²SCAN+rVV10", "program": "our DFT code", "energy_above_hull_meV_per_atom": 514, "magnetic_order": "none"}, "notes_on_the_results": {"notes": ["The remaining notes are on the crystal's structure and ground state.", "Its volume ends 6% smaller than in the measured structure from which it began."]}, "run_times": {"this_property": ["Our DFT code, r²SCAN+rVV10 single point with Bader charges (36 atoms, 100 k-points): 39 s on 16 vCPUs (Intel Xeon)."]}}